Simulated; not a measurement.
{"formula": "ZrAuIn", "space_group": "F-43m", "property": "elastic stiffness", "method": {"name": "r²SCAN, from the stresses under strains of about 1% with the atoms relaxed, at 0 K", "program": "dft", "known_error": "In our tests of r²SCAN on semiconductors and insulators without moments, the bulk modulus was typically 6% from the measured one (167 crystals), and the shear modulus 4%, mostly too high (57)."}, "notes": ["The constants are the independent ones, in Voigt's notation.", "The first three moduli are a polycrystal's, as Hill's means of Reuss's and Voigt's bounds, and they give the sound speeds and the Debye temperature. The hydrostatic bulk modulus is a single crystal's, in the limit of zero pressure. The minimum conductivity is Cahill's estimate of what vibrations alone would carry in the same solid fully disordered, at high temperature, and isn't the crystal's.", "An elastically stable crystal can still have unstable vibrations.", "The values leave out spin–orbit coupling.", "The remaining notes are on the crystal's structure and ground state.", "In an intermetallic compound, boride, carbide or silicide of a transition metal, the gap in r²SCAN can be too wide as well as too narrow.", "With spin–orbit coupling a gap in r²SCAN is usually too narrow, so it needn't be nearer the real one than the gap without."], "structure": {"cell": {"a": 6.467}, "sites": [["Zr", "4a", 0, 0, 0], ["Au", "4c", 0.25, 0.25, 0.25], ["In", "4b", 0.5, 0.5, 0.5]], "relaxed_in": "r²SCAN", "starting_structure": "a calculated one from the Materials Project"}, "values": {"bulk_modulus_GPa": 119, "shear_modulus_GPa": 55.9, "young_modulus_GPa": 145, "poisson_ratio": 0.3, "elastically_stable": true, "elastic_constants_GPa": {"C11": 179, "C12": 88.8, "C44": 64.7}, "density_g_per_cm3": 9.9, "hydrostatic_bulk_modulus_GPa": 119, "bulk_modulus_bounds_GPa": [119, 119], "shear_modulus_bounds_GPa": [55.0, 56.8], "universal_anisotropy_index": 0.16, "bulk_over_shear_modulus": 2.12, "young_moduli_along_x_y_z_GPa": [119, 119, 119], "linear_compressibilities_along_x_y_z_per_TPa": [2.81, 2.81, 2.81], "longitudinal_sound_speed_km_per_s": 4.42, "transverse_sound_speed_km_per_s": 2.38, "mean_sound_speed_km_per_s": 2.65, "debye_temperature_K": 280, "minimum_lattice_thermal_conductivity_W_per_m_K": 0.64}, "ground_state": {"method": "r²SCAN", "program": "dft", "energy_above_hull_meV_per_atom": 0, "magnetic_order": "none"}, "run_times": {"this_property": ["r²SCAN relaxation in a fixed cell for the elastic constants, 2 runs (3 atoms, 9×9×9 k-mesh, 3 steps): 18 to 22 s each on 4 vCPUs (AMD EPYC)."]}}